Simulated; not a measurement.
{"formula": "SrNdCuSe3", "space_group": "Cmcm", "property": "band gap", "method": {"name": "HSE06, without phonons or spin–orbit coupling", "program": "our DFT code", "known_error": "In our tests on 80 compounds of Cu or Ag, HSE06 missed the measured gap by 0.35 eV on average, and was usually too narrow."}, "notes": ["Real 4f levels can lie within the gap, and absorb light below it.", "Coordinates of k are in the reciprocal axes of the conventional cell.", "The remaining notes are on the crystal's structure and ground state.", "Nd is calculated as trivalent, with its 4f electrons held in the core, so their moment and levels are left out. Its PAW file is pslibrary's, regenerated with an added f projector that was set by agreement with VASP."], "structure": {"cell": {"a": 4.133, "b": 13.486, "c": 10.889}, "sites": [["Sr", "4c", 0, 0.2498, 0.25], ["Nd", "4a", 0, 0, 0], ["Cu", "4c", 0, 0.5289, 0.25], ["Se", "4c", 0, 0.9212, 0.25], ["Se", "8f", 0, 0.3573, 0.5743]], "relaxed_in": "r²SCAN+rVV10", "starting_structure": "a calculated one from the Open Quantum Materials Database"}, "values": {"band_gap_eV": 1.75, "gap_type": "indirect", "valence_top_at": "Γ", "conduction_bottom_at": "zone-boundary point k = (0, 1, 0)", "least_direct_gap_eV": 2.04, "least_direct_gap_at": "zone-boundary point k = (0, 1, 0)"}, "ground_state": {"method": "r²SCAN+rVV10", "program": "our DFT code", "energy_above_hull_meV_per_atom": 0, "band_gap_eV": 1.23, "magnetic_order_without_4f_moments": "none"}, "run_times": {"this_property": ["Our DFT code, HSE06 single point with band energies (12 atoms, 81 k-points, bands at 5 k-points): 2.7 min on 16 vCPUs (AMD EPYC)."]}}